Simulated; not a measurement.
{"formula": "MnPd2", "space_group": "Pnma", "property": "vacancy", "of": {"defect": "Mn vacancy", "charge": 0}, "method": {"name": "r²SCAN supercell, relaxed in a fixed cell", "program": "dft", "known_error": "In 25 pure metals the vacancy's energy was 0.3 eV from the measured one on average and up to 1.1 eV off; no alloy or metallic compound was checked, and of magnetic compounds only two oxides, whose O vacancies were 0.3 and 0.9 eV too high."}, "notes": ["It is in an antiferromagnetic supercell of 48 atoms that repeats every 9.7 Å.", "In the compound the chemical potential of Mn is at most its element's, and wherever it is lower, the vacancy costs less by as much.", "The remaining notes are on the crystal's structure and ground state.", "r²SCAN can give a metal moments that are too large, or that the real one lacks, and can choose the wrong order.", "r²SCAN's large moments on Mn made several metals' volumes over 5% too large in our tests."], "values": {"formation_energy_with_its_atom_put_in_its_element_eV": 2.67, "the_same_with_no_atom_moved_eV": 2.71, "element_as": "antiferromagnetic δ-Mn (space group Im-3m, lower in r²SCAN than its usual form)", "change_of_net_moment_muB": 4.9}, "structure": {"cell": {"a": 5.465, "b": 4.004, "c": 8.144}, "sites": [["Mn", "4c", 0.1465, 0.25, 0.0932], ["Pd", "4c", 0.0956, 0.25, 0.7617], ["Pd", "4c", 0.1428, 0.25, 0.4237]], "relaxed_in": "r²SCAN", "starting_structure": "a calculated one from the Materials Project"}, "ground_state": {"method": "r²SCAN", "program": "dft", "energy_above_hull_meV_per_atom": 0, "magnetic_order": "antiferromagnetic"}, "notes_on_the_results": {"notes": ["Relaxing moves the nearest atoms: 10 Pd by 0.03 Å inwards on average; 2 Mn by 0.03 Å inwards on average.", "A learned potential (PET-OMat) gave DFT its first guess, and found no other low minimum by pushing the atoms around this vacancy."]}, "run_times": {"this_property": ["The learned potential PET-OMat, relaxations of a supercell with a vacancy (47 atoms, 1 defect position): 16 s on 16 vCPUs (Intel Xeon).", "r²SCAN relaxation in a fixed cell, 2 runs (3×3×3 k-mesh, spin-polarised, 4 steps): 84 s (47 atoms) and 2.5 min (48 atoms) on 16 vCPUs (AMD EPYC).", "r²SCAN single point, 3 runs (spin-polarised): from 37 s (12 atoms, 864 k-points) to 7.5 min (47 atoms, 6×6×6 k-mesh) on 16 vCPUs (AMD EPYC), summing to 9.4 min.", "r²SCAN single point (12 atoms, 108 k-points, spin-polarised): 37 s on 4 vCPUs (AMD EPYC).", "Together these used 3.7 vCPU-hours.", "Its runs, timed or not, include those on the perfect crystal, but not any shared ones behind its element's energy."]}}